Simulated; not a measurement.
{"material": "amorphous SiO₂/largely crystalline HfO₂ with an oxide layer of 75% La and 25% Nb", "family": "dipole layers between amorphous silica and largely crystalline hafnia", "design": {"dopant": "Nb", "codopant": "La", "share": 75}, "added_cations_1e14_per_cm2": {"La": 5.44, "Nb": 1.81}, "method": "Learned potentials made this structure. NEP89 quenched the two films, and PET-MAD relaxed them, and then, with every mass set to 25 u, melted the middle of the stack at 5000 K, held it at 3200 K for 4.5 ps, cooled it to 1400 K in 9 ps and then to 100 K, and relaxed it. r²SCAN at 500 eV (PAW, Γ point, dipole correction) then relaxed it for up to 12 steps, towards 0.12 eV/Å. Atoms tagged 0 stayed where the potentials put them, and those tagged 2 moved as one body. The undoped stacks' and crystalline oxides' values were calculated beforehand in the DFT code, with the same PAW files. A threshold shift is the vacuum step of a blank, which is the same stack with a layer of HfO₂, less this stack's.", "check_against_measurements": "This method missed its check: for six elements, differences between mean shifts were 0.32 V off, where 0.25 was allowed and predicting no change gives 0.44. That supports a large change's direction, and not its size. The other quantities are unchecked. No measured shift was compared for Nb.", "limits": "There is no silicon channel, gate metal or fixed charge, and the layer was put at the interface by hand. The potentials have no explicit long-range electrostatics. PET-MAD's energies favour large dipoles more than r²SCAN's do, so it probably exaggerates differences between layers. The slab's free faces can set its gap. The melt's height is fixed by an assumed volume for each oxide, which the added thickness mostly repeats.", "note": "This is one small glass. Its step scatters from glass to glass by 0.6 to 1.2 V, depending on the layer, so only the mean of many is a prediction. A state's shares are as the DFT code divides it among the atoms, and another division would give other shares.", "zero_of_the_shifts": "The blank only adds HfO₂ to HfO₂, which should shift nothing, yet its vacuum step lies 0.26 ± 0.05 V from that of the stack with no layer, for an unknown cause. So the zero of these shifts is unsure by about that much, and those from the blank were mostly more negative than the measured ones.", "threshold_shift_of_all_cells_V": {"mean": -0.548, "standard_error": 0.065, "cells": 128, "mean_from_the_stack_with_no_layer": -0.283}, "r2SCAN": {"vacuum_step_hafnia_less_silica_eV": -0.642, "slab_gap_eV": 3.033, "highest_filled_state_shares": {"O": 0.95, "Si": 0.0, "Hf": 0.04, "La": 0.0, "Nb": 0.0}, "lowest_empty_state_shares": {"O": 0.31, "Si": 0.01, "Hf": 0.03, "La": 0.01, "Nb": 0.64}, "threshold_shift_V": -0.858, "largest_force_left_eV_per_angstrom": 0.112, "dopants": {"La": {"effective_coordination_number": 5.29, "oxygen_bond_angstrom": 2.402, "share_of_its_oxygens_on_Si": 0.44, "share_of_its_oxygens_on_Hf": 0.68}, "Nb": {"effective_coordination_number": 5.02, "oxygen_bond_angstrom": 1.931, "share_of_its_oxygens_on_Si": 0.4, "share_of_its_oxygens_on_Hf": 0.4}}, "Si_O_Si_bridges": 40, "oxygens_on_one_Si": 16, "O_O_bonds": 0}, "structure_from_the_learned_potentials": {"cell_angstrom": [10.5, 10.5, 29.0], "elements": "O Si O O O O Si O O O Si O O O Si O O Si O Si O Si O O O Si O Si Si O Si Si O O O O Si O O O O O Si O O O O O Si Si Si Si O O O O O O O O Si O O Si Si Si O O Si O Si O O Hf O Hf Hf Hf Hf O Hf O Hf Hf O O Hf O Hf O Hf O Hf O O Hf O O O Hf O Hf O O O O O O O O O O Hf O O O O O O O O O O O Hf Hf Hf O Hf O O Hf O O O O Hf O Hf O Hf O O O La O O O O Nb O La La O O O La O Nb O O O La O O La", "tags": "0101000010011010010001010111010000100011110111101101010110111110100100111122112212211212121122221111122122211221212221111222122111121211122221211111111111111111111111", "positions_angstrom": [[2.121, 7.28, 5.01], [6.513, 8.798, 9.747], [10.264, 1.556, 7.745], [3.57, 3.825, 9.892], [2.691, 8.242, 7.499], [8.355, 8.876, 6.564], [4.831, 10.38, 5.894], [0.05, 10.174, 5.784], [6.7, 7.374, 10.529], [6.27, 8.581, 8.132], [0.687, 0.964, 6.521], [1.589, 8.902, 13.926], [1.38, 2.364, 9.677], [10.127, 7.461, 5.381], [0.38, 7.235, 11.015], [0.096, 8.623, 7.797], [5.405, 4.219, 6.16], [4.928, 4.716, 9.758], [1.073, 3.748, 7.35], [0.381, 2.865, 8.504], [3.674, 9.359, 5.315], [10.16, 4.525, 10.637], [3.021, 3.514, 5.487], [1.138, 6.85, 12.429], [0.8, 4.905, 5.026], [9.007, 2.125, 12.381], [9.957, 7.358, 14.468], [5.623, 2.455, 15.999], [0.868, 6.426, 5.594], [4.648, 5.776, 10.976], [1.425, 3.586, 5.774], [3.498, 0.993, 8.116], [4.831, 1.484, 5.419], [4.603, 10.494, 7.486], [7.863, 9.626, 10.248], [6.742, 6.724, 6.402], [9.913, 8.779, 6.334], [4.023, 2.496, 7.718], [3.333, 0.702, 9.683], [2.416, 2.703, 12.155], [8.686, 9.327, 15.892], [9.551, 0.664, 11.7], [6.857, 8.356, 6.646], [6.164, 3.708, 10.158], [5.129, 1.534, 11.344], [9.791, 3.856, 9.203], [5.238, 9.61, 10.302], [1.055, 6.288, 7.212], [6.073, 2.808, 11.54], [0.978, 7.416, 13.964], [1.317, 7.613, 8.102], [2.27, 7.041, 16.617], [0.813, 2.128, 5.371], [9.726, 6.086, 10.782], [2.126, 0.716, 7.264], [3.341, 10.32, 12.219], [1.278, 4.638, 10.811], [6.137, 9.443, 5.65], [9.623, 3.487, 11.742], [1.354, 7.335, 9.709], [4.262, 0.231, 10.95], [1.848, 6.52, 15.067], [7.453, 2.153, 12.052], [5.452, 5.758, 6.773], [8.878, 9.621, 11.518], [3.242, 7.932, 5.982], [4.287, 6.706, 6.166], [6.761, 8.124, 17.806], [4.372, 2.923, 6.175], [5.309, 5.519, 8.38], [2.249, 3.333, 10.672], [10.216, 8.715, 11.21], [7.6, 6.412, 15.948], [4.389, 4.069, 18.624], [2.604, 3.48, 21.969], [4.354, 4.894, 22.455], [6.249, 8.598, 19.791], [9.502, 1.089, 19.489], [4.354, 10.142, 22.468], [6.108, 6.006, 22.175], [7.849, 6.239, 18.036], [9.603, 3.476, 21.973], [0.854, 4.892, 22.455], [2.617, 6.621, 20.057], [0.797, 0.495, 20.464], [2.604, 0.754, 22.172], [0.325, 4.644, 18.462], [4.353, 8.768, 23.94], [5.434, 5.78, 16.044], [7.85, 3.519, 23.928], [6.616, 9.85, 16.581], [0.22, 2.755, 19.441], [9.605, 2.226, 23.557], [2.603, 8.728, 21.985], [4.35, 3.522, 23.926], [0.855, 10.14, 22.468], [4.624, 10.02, 16.238], [8.783, 4.406, 17.978], [4.648, 10.184, 20.422], [10.402, 9.934, 16.684], [8.324, 9.122, 12.952], [7.856, 4.892, 22.458], [0.854, 6.326, 23.986], [7.769, 7.155, 19.95], [4.355, 1.083, 23.985], [6.101, 3.482, 21.971], [6.102, 8.73, 21.985], [1.042, 5.25, 20.332], [6.026, 10.382, 18.477], [0.855, 1.082, 23.987], [0.857, 3.521, 23.926], [1.227, 8.024, 19.948], [2.604, 7.473, 23.564], [4.112, 5.134, 20.305], [7.86, 6.326, 23.989], [9.604, 0.749, 22.177], [6.106, 0.754, 22.175], [4.302, 2.408, 19.962], [7.779, 9.977, 20.39], [2.038, 6.145, 17.966], [9.802, 9.573, 18.646], [9.605, 6.004, 22.171], [9.602, 8.726, 21.984], [4.354, 6.327, 23.984], [5.96, 1.283, 19.956], [7.853, 10.14, 22.47], [6.104, 2.23, 23.556], [3.906, 4.568, 16.453], [2.11, 2.044, 20.049], [7.766, 2.041, 19.723], [6.394, 8.577, 14.958], [2.605, 2.231, 23.554], [4.32, 7.732, 19.552], [2.603, 6.006, 22.17], [7.51, 6.524, 13.173], [0.518, 3.821, 16.586], [9.77, 8.059, 19.893], [7.854, 1.081, 23.99], [9.606, 7.472, 23.564], [0.854, 8.768, 23.94], [6.106, 7.475, 23.566], [3.883, 7.328, 16.462], [7.85, 8.766, 23.942], [4.301, 2.249, 15.036], [3.488, 9.522, 18.266], [5.167, 8.254, 12.485], [2.328, 0.953, 18.366], [9.614, 1.189, 17.424], [6.829, 1.33, 15.914], [5.873, 6.684, 12.142], [9.841, 6.633, 18.445], [2.298, 2.363, 16.55], [4.034, 8.817, 14.373], [5.16, 2.443, 17.579], [1.526, 8.506, 16.834], [5.55, 3.836, 12.651], [1.245, 0.571, 13.081], [5.954, 5.378, 18.027], [8.074, 7.784, 14.464], [9.582, 2.049, 13.868], [2.416, 3.59, 18.605], [1.036, 0.614, 15.462], [3.698, 4.135, 13.72], [4.884, 6.153, 14.059], [6.367, 3.879, 15.616], [8.844, 2.981, 16.053]]}, "structure_after_r2SCAN": {"cell_angstrom": [10.5, 10.5, 29.0], "elements": "O Si O O O O Si O O O Si O O O Si O O Si O Si O Si O O O Si O Si Si O Si Si O O O O Si O O O O O Si O O O O O Si Si Si Si O O O O O O O O Si O O Si Si Si O O Si O Si O O Hf O Hf Hf Hf Hf O Hf O Hf Hf O O Hf O Hf O Hf O Hf O O Hf O O O Hf O Hf O O O O O O O O O O Hf O O O O O O O O O O O Hf Hf Hf O Hf O O Hf O O O O Hf O Hf O Hf O O O La O O O O Nb O La La O O O La O Nb O O O La O O La", "tags": "0101000010011010010001010111010000100011110111101101010110111110100100111122112212211212121122221111122122211221212221111222122111121211122221211111111111111111111111", "positions_angstrom": [[2.121, 7.28, 5.01], [6.614, 8.936, 9.684], [10.264, 1.556, 7.745], [3.56, 3.957, 9.838], [2.691, 8.242, 7.499], [8.355, 8.876, 6.564], [4.831, 10.38, 5.894], [0.05, 10.174, 5.784], [6.788, 7.507, 10.432], [6.27, 8.581, 8.132], [0.687, 0.964, 6.521], [1.566, 9.139, 13.648], [1.398, 2.428, 9.689], [10.127, 7.461, 5.381], [0.369, 7.309, 10.926], [0.096, 8.623, 7.797], [5.405, 4.219, 6.16], [4.968, 4.761, 9.762], [1.073, 3.748, 7.35], [0.381, 2.865, 8.504], [3.674, 9.359, 5.315], [10.099, 4.629, 10.533], [3.021, 3.514, 5.487], [1.089, 6.931, 12.346], [0.8, 4.905, 5.026], [9.04, 2.195, 12.218], [10.036, 7.582, 14.424], [5.767, 2.85, 15.932], [0.868, 6.426, 5.594], [4.768, 5.773, 11.03], [1.425, 3.586, 5.774], [3.498, 0.993, 8.116], [4.831, 1.484, 5.419], [4.603, 10.494, 7.486], [7.997, 9.76, 10.041], [6.742, 6.724, 6.402], [9.913, 8.779, 6.334], [4.023, 2.496, 7.718], [3.332, 0.727, 9.677], [2.456, 2.939, 12.12], [8.784, 9.74, 15.56], [9.713, 0.811, 11.488], [6.857, 8.356, 6.646], [6.203, 3.733, 10.051], [5.057, 1.757, 11.335], [9.756, 3.856, 9.146], [5.416, 9.861, 10.239], [1.055, 6.288, 7.212], [6.212, 2.864, 11.44], [1.014, 7.646, 13.814], [1.317, 7.613, 8.102], [2.385, 7.488, 16.394], [0.813, 2.128, 5.371], [9.69, 6.198, 10.628], [2.126, 0.716, 7.264], [3.459, 10.454, 12.17], [1.216, 4.745, 10.694], [6.137, 9.443, 5.65], [9.517, 3.663, 11.681], [1.42, 7.346, 9.686], [4.353, 0.374, 10.901], [1.994, 6.871, 14.893], [7.533, 1.994, 11.731], [5.452, 5.758, 6.773], [9.002, 9.788, 11.314], [3.242, 7.932, 5.982], [4.287, 6.706, 6.166], [6.94, 8.572, 17.547], [4.372, 2.923, 6.175], [5.309, 5.519, 8.38], [2.238, 3.49, 10.618], [10.28, 8.816, 11.03], [7.71, 6.734, 15.766], [4.424, 4.605, 18.419], [2.698, 4.088, 21.641], [4.448, 5.503, 22.126], [6.338, 9.121, 19.507], [9.62, 1.585, 19.118], [4.448, 10.75, 22.14], [6.202, 6.615, 21.846], [7.938, 6.671, 17.863], [9.696, 4.085, 21.645], [0.948, 5.5, 22.126], [2.656, 7.242, 19.794], [0.886, 1.009, 20.129], [2.697, 1.363, 21.844], [0.389, 5.182, 18.222], [4.446, 9.376, 23.612], [5.537, 6.216, 15.882], [7.944, 4.127, 23.599], [6.732, 10.225, 16.279], [0.293, 3.265, 19.142], [9.698, 2.834, 23.228], [2.697, 9.336, 21.656], [4.444, 4.131, 23.597], [0.949, 10.748, 22.14], [4.765, 10.402, 15.897], [8.861, 4.852, 17.792], [4.761, 10.795, 20.073], [10.502, 10.392, 16.339], [8.404, 9.348, 12.745], [7.95, 5.5, 22.13], [0.947, 6.934, 23.657], [7.816, 7.609, 19.734], [4.448, 1.692, 23.657], [6.195, 4.09, 21.642], [6.195, 9.338, 21.657], [1.124, 5.806, 20.046], [6.127, 10.803, 18.139], [0.948, 1.69, 23.658], [0.95, 4.129, 23.597], [1.205, 8.568, 19.719], [2.698, 8.081, 23.236], [4.17, 5.753, 20.002], [7.953, 6.934, 23.66], [9.698, 1.357, 21.849], [6.2, 1.363, 21.846], [4.331, 3.009, 19.769], [8.02, 10.362, 20.027], [2.119, 6.656, 17.754], [9.944, 10.089, 18.256], [9.699, 6.613, 21.842], [9.696, 9.334, 21.655], [4.448, 6.936, 23.656], [5.974, 1.872, 19.463], [7.946, 10.748, 22.142], [6.198, 2.838, 23.227], [4.019, 4.974, 16.291], [2.187, 2.594, 19.797], [7.859, 2.451, 19.381], [6.464, 8.804, 14.775], [2.699, 2.839, 23.226], [4.382, 8.327, 19.244], [2.696, 6.615, 21.841], [7.647, 6.76, 13.041], [0.54, 4.425, 16.295], [9.747, 8.653, 19.615], [7.948, 1.689, 23.662], [9.699, 8.081, 23.236], [0.948, 9.376, 23.612], [6.2, 8.084, 23.238], [4.005, 7.728, 16.253], [7.943, 9.375, 23.613], [4.414, 2.593, 15.047], [3.587, 10.071, 17.915], [5.267, 8.457, 12.308], [2.502, 1.528, 18.106], [9.847, 1.72, 17.028], [6.967, 1.747, 15.763], [5.993, 6.877, 12.071], [9.897, 7.153, 18.2], [2.25, 2.907, 16.32], [4.08, 9.102, 14.142], [5.444, 2.907, 17.557], [1.67, 8.972, 16.529], [5.97, 3.904, 12.629], [1.333, 0.827, 12.887], [6.024, 5.855, 17.841], [8.178, 8.084, 14.299], [9.551, 2.148, 13.722], [2.449, 4.136, 18.353], [1.291, 0.989, 15.17], [4.018, 4.302, 13.526], [5.0, 6.389, 13.864], [6.444, 4.278, 15.473], [8.898, 3.55, 15.774]]}, "run_times": ["melt and quench of 2 cells with the learned potential PET-MAD, 64 runs (166 atoms): 2,450 to 6,468 s each on 4 vCPUs (AMD EPYC, Intel Xeon).", "r²SCAN relaxation, 128 runs (166 atoms): 124 to 1,191 s each on 16 vCPUs (AMD EPYC, Intel Xeon).", "HSE06 single point, 4 runs (166 atoms): 526 to 824 s each on 16 vCPUs (AMD EPYC, Intel Xeon)."]}